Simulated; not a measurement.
{"formula": "CaYMgZn", "space_group": "P4mm", "property": "Bader charges", "method": {"name": "r²SCAN, with Bader's analysis of the density", "program": "our DFT code", "known_error": "In our tests on over 100 crystals, our DFT code's and VASP's mean charges of an element differed by 0.01 e in the median, and by about 0.3 e at most, in perchlorates, where our DFT code's match a calculation with all the electrons."}, "notes": ["A Bader charge is not an oxidation state: in a salt it's usually smaller, and in an alloy it also counts how the atoms share the space.", "Our own script averages the atoms' charges, and gives any maximum of the density on a bond between two like atoms of a non-metal or metalloid to those atoms.", "Electrons between the atoms, as in an electride, count as an atom's unless the density has a maximum there."], "caution": "The crystal's structure or ground state is in some doubt; see the notes after the results.", "structure": {"cell": {"a": 3.685, "c": 7.752}, "sites": [["Ca", "1a", 0, 0, 0], ["Y", "1a", 0, 0, 0.4476], ["Mg", "1b", 0.5, 0.5, 0.7125], ["Zn", "1b", 0.5, 0.5, 0.2423]], "relaxed_in": "r²SCAN", "starting_structure": "a calculated one from the Alexandria database"}, "values": {"mean_charges_e": {"Ca": 1.24, "Y": 1.2, "Mg": -0.78, "Zn": -1.67}, "mean_basin_volumes_Å3": {"Ca": 16.7, "Y": 21.1, "Mg": 33.8, "Zn": 33.6}}, "ground_state": {"method": "r²SCAN", "program": "our DFT code", "energy_above_hull_meV_per_atom": 41, "magnetic_order": "ferromagnetic", "kind_of_order_is_decided_in_this_method": false}, "notes_on_the_results": {"notes": ["The remaining notes are on the crystal's structure and ground state.", "The magnetic order is undecided, since the lowest states are too close to rank with confidence. DFT often gives a metal weak moments that the real one lacks, so this one's may not be real."]}, "run_times": {"this_property": ["Our DFT code, r²SCAN single point with Bader charges, 2 runs (4 atoms, 1,944 k-points, spin-polarised): 2.0 to 2.5 min each on 4 vCPUs (AMD EPYC)."]}}